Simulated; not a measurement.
{"material": "amorphous SiO₂/largely crystalline HfO₂ with an oxide layer of 75% Ce and 25% Ac", "family": "dipole layers between amorphous silica and largely crystalline hafnia", "design": {"dopant": "Ac", "codopant": "Ce", "share": 75}, "added_cations_1e14_per_cm2": {"Ac": 1.81, "Ce": 5.44}, "method": "Learned potentials made this structure. NEP89 quenched the two films, and PET-MAD relaxed them, and then, with every mass set to 25 u, melted the middle of the stack at 5000 K, held it at 3200 K for 4.5 ps, cooled it to 1400 K in 9 ps and then to 100 K, and relaxed it. r²SCAN at 500 eV (PAW, Γ point, dipole correction) then relaxed it for up to 12 steps, towards 0.12 eV/Å. Atoms tagged 0 stayed where the potentials put them, and those tagged 2 moved as one body. The undoped stacks' and crystalline oxides' values were calculated beforehand in the DFT code, with the same PAW files. A threshold shift is the vacuum step of a blank, which is the same stack with a layer of HfO₂, less this stack's.", "check_against_measurements": "This method missed its check: for six elements, differences between mean shifts were 0.32 V off, where 0.25 was allowed and predicting no change gives 0.44. That supports a large change's direction, and not its size. The other quantities are unchecked. No measured shift was compared for Ac. No measured shift was compared for Ce.", "limits": "There is no silicon channel, gate metal or fixed charge, and the layer was put at the interface by hand. The potentials have no explicit long-range electrostatics. PET-MAD's energies favour large dipoles more than r²SCAN's do, so it probably exaggerates differences between layers. The slab's free faces can set its gap. The melt's height is fixed by an assumed volume for each oxide, which the added thickness mostly repeats.", "note": "This is one small glass. Its step scatters from glass to glass by 0.6 to 1.2 V, depending on the layer, so only the mean of many is a prediction. A state's shares are as the DFT code divides it among the atoms, and another division would give other shares.", "zero_of_the_shifts": "The blank only adds HfO₂ to HfO₂, which should shift nothing, yet its vacuum step lies 0.26 ± 0.05 V from that of the stack with no layer, for an unknown cause. So the zero of these shifts is unsure by about that much, and those from the blank were mostly more negative than the measured ones.", "threshold_shift_of_all_cells_V": {"mean": -0.595, "standard_error": 0.069, "cells": 121, "mean_from_the_stack_with_no_layer": -0.328}, "r2SCAN": {"vacuum_step_hafnia_less_silica_eV": -1.138, "slab_gap_eV": 1.424, "highest_filled_state_shares": {"O": 0.74, "Si": 0.01, "Hf": 0.0, "Ce": 0.24, "Ac": 0.0}, "lowest_empty_state_shares": {"O": 0.04, "Si": 0.0, "Hf": 0.0, "Ce": 0.96, "Ac": 0.0}, "threshold_shift_V": -0.552, "largest_force_left_eV_per_angstrom": 0.283, "dopants": {"Ac": {"effective_coordination_number": 5.65, "oxygen_bond_angstrom": 2.554, "share_of_its_oxygens_on_Si": 0.54, "share_of_its_oxygens_on_Hf": 0.69}, "Ce": {"effective_coordination_number": 4.82, "oxygen_bond_angstrom": 2.193, "share_of_its_oxygens_on_Si": 0.42, "share_of_its_oxygens_on_Hf": 0.5}}, "Si_O_Si_bridges": 38, "oxygens_on_one_Si": 19, "O_O_bonds": 0}, "structure_from_the_learned_potentials": {"cell_angstrom": [10.5, 10.5, 30.0], "elements": "O O O O O O O O O Si O O Si Si O Si Si Si O O O O O O O Si O O O O O Si O O O O O O O O O O Si Si Si O Si O O O Si O O O Si Si O O Si Si Si O Si O Si Si O O Si O Si Si O Hf O O O O O O O Hf Hf O O O Hf Hf O Hf O O O Hf Hf O Hf O O O Hf O O O O O O Hf O O O O Hf O O Hf O Hf Hf O O O O Hf O Hf O O O O O Hf O Hf Hf O Hf Hf O Hf O Hf O O Ce O O O Ce O O O Ce O Ac O O O O O Ce O Ac O O Ce Ce", "tags": "10010001001010111010110111011000110111100011001000000010111011111011000022212112122111212112221111111212121121222111112212211211122222122122212211111111111111111111111", "positions_angstrom": [[2.177, 2.834, 10.353], [7.977, 2.748, 7.082], [0.426, 9.484, 7.665], [3.816, 0.376, 12.444], [2.584, 2.646, 5.955], [4.185, 0.449, 6.416], [9.515, 9.741, 5.478], [1.705, 5.465, 10.153], [2.039, 4.202, 7.981], [7.746, 1.691, 8.278], [7.73, 3.85, 14.455], [6.371, 1.012, 7.821], [2.599, 1.444, 9.689], [0.568, 9.525, 6.038], [4.808, 8.559, 13.894], [5.276, 5.006, 9.871], [0.446, 8.463, 13.227], [9.56, 9.828, 8.452], [6.346, 10.029, 10.546], [1.297, 8.131, 5.541], [8.708, 6.348, 10.198], [4.393, 1.072, 9.826], [8.597, 4.931, 5.841], [7.336, 10.239, 13.788], [7.197, 2.093, 9.789], [1.803, 4.213, 11.233], [0.085, 3.268, 6.453], [10.292, 7.482, 12.025], [5.638, 6.084, 10.989], [8.351, 9.051, 7.697], [9.152, 0.88, 8.282], [5.559, 10.349, 7.074], [6.108, 1.781, 12.068], [0.6, 7.461, 14.487], [2.138, 6.81, 7.717], [1.989, 0.225, 10.542], [9.611, 9.072, 9.917], [6.719, 1.852, 15.926], [4.268, 3.074, 14.149], [9.245, 4.48, 8.425], [2.243, 1.184, 8.107], [7.773, 6.522, 7.792], [8.784, 10.346, 14.567], [2.834, 9.883, 11.676], [9.147, 3.828, 6.916], [1.614, 5.299, 5.658], [3.629, 4.508, 13.695], [8.038, 7.598, 5.455], [1.598, 0.23, 5.705], [6.657, 4.666, 9.052], [1.607, 3.85, 6.463], [4.051, 5.562, 8.975], [10.165, 6.702, 6.821], [6.602, 9.758, 5.934], [5.698, 2.111, 10.567], [1.216, 6.734, 6.382], [3.104, 4.522, 12.161], [3.165, 6.043, 17.328], [4.97, 9.849, 9.829], [2.69, 1.112, 6.538], [4.518, 8.384, 15.474], [1.837, 9.005, 12.577], [9.148, 7.772, 10.876], [3.869, 8.999, 10.679], [8.09, 2.556, 15.419], [8.066, 5.465, 8.972], [4.918, 3.493, 10.358], [7.916, 8.386, 11.678], [8.619, 6.443, 6.419], [5.19, 9.317, 8.306], [2.451, 5.576, 8.729], [8.099, 9.102, 6.085], [5.584, 3.936, 22.727], [4.114, 7.437, 24.115], [2.819, 2.19, 24.49], [4.957, 9.832, 16.141], [5.261, 9.186, 24.54], [6.848, 5.642, 21.0], [6.885, 4.222, 18.679], [8.114, 3.938, 22.537], [0.761, 9.127, 17.132], [6.701, 5.686, 23.018], [1.45, 2.19, 23.015], [1.651, 3.977, 18.804], [8.952, 5.862, 19.518], [1.461, 9.164, 20.9], [1.451, 9.188, 23.012], [9.138, 4.932, 17.663], [0.012, 2.186, 24.541], [0.656, 2.2, 19.013], [7.012, 0.489, 18.599], [2.82, 9.191, 24.487], [2.818, 5.692, 24.489], [4.114, 0.436, 24.117], [7.98, 4.066, 20.367], [1.882, 0.341, 18.889], [2.903, 4.181, 20.337], [3.974, 9.047, 20.037], [3.959, 1.905, 16.891], [1.822, 2.26, 20.78], [2.805, 7.454, 20.403], [2.864, 7.438, 22.53], [1.241, 2.109, 17.062], [5.259, 5.686, 24.54], [6.41, 7.212, 18.824], [8.069, 5.689, 24.494], [7.213, 2.192, 20.811], [3.205, 0.31, 20.442], [0.334, 3.939, 22.728], [9.625, 1.322, 11.257], [0.335, 7.439, 22.727], [0.013, 9.188, 24.54], [9.365, 7.438, 24.12], [9.899, 0.62, 19.691], [8.94, 8.721, 19.268], [5.113, 5.747, 18.15], [9.923, 9.722, 13.507], [1.542, 7.213, 16.789], [4.113, 3.936, 24.118], [8.114, 0.438, 22.536], [8.84, 9.632, 15.96], [8.071, 2.19, 24.495], [8.116, 7.437, 22.536], [6.483, 5.333, 15.147], [1.729, 5.682, 20.962], [6.702, 2.188, 23.02], [4.1, 5.984, 19.984], [1.475, 7.508, 18.855], [9.498, 3.346, 19.233], [2.864, 0.438, 22.531], [5.586, 0.438, 22.728], [9.367, 0.437, 24.119], [0.336, 0.438, 22.724], [1.45, 5.69, 23.014], [0.377, 9.293, 19.12], [5.261, 2.187, 24.545], [6.702, 9.188, 23.017], [7.989, 0.354, 20.305], [5.588, 7.437, 22.727], [9.364, 3.937, 24.122], [8.07, 9.19, 24.493], [7.734, 7.344, 20.3], [2.862, 3.938, 22.533], [0.012, 5.688, 24.542], [2.431, 0.188, 16.575], [7.864, 5.922, 16.541], [2.822, 0.662, 14.737], [2.944, 8.312, 15.834], [4.933, 1.04, 14.146], [9.041, 1.483, 14.603], [0.25, 5.636, 16.656], [5.444, 7.207, 16.172], [2.79, 3.817, 16.766], [4.531, 1.561, 19.858], [10.107, 5.257, 13.997], [4.86, 5.597, 13.832], [4.201, 3.911, 18.732], [5.266, 4.47, 16.533], [0.497, 4.211, 12.141], [7.487, 6.51, 13.772], [6.093, 7.452, 12.545], [2.34, 4.763, 14.697], [7.08, 8.971, 17.238], [9.0, 3.249, 16.567], [6.986, 9.206, 20.931], [8.129, 0.404, 11.687], [5.717, 2.289, 18.123]]}, "structure_after_r2SCAN": {"cell_angstrom": [10.5, 10.5, 30.0], "elements": "O O O O O O O O O Si O O Si Si O Si Si Si O O O O O O O Si O O O O O Si O O O O O O O O O O Si Si Si O Si O O O Si O O O Si Si O O Si Si Si O Si O Si Si O O Si O Si Si O Hf O O O O O O O Hf Hf O O O Hf Hf O Hf O O O Hf Hf O Hf O O O Hf O O O O O O Hf O O O O Hf O O Hf O Hf Hf O O O O Hf O Hf O O O O O Hf O Hf Hf O Hf Hf O Hf O Hf O O Ce O O O Ce O O O Ce O Ac O O O O O Ce O Ac O O Ce Ce", "tags": "10010001001010111010110111011000110111100011001000000010111011111011000022212112122111212112221111111212121121222111112212211211122222122122212211111111111111111111111", "positions_angstrom": [[2.185, 2.83, 10.322], [7.977, 2.748, 7.082], [0.426, 9.484, 7.665], [3.726, 0.389, 12.33], [2.584, 2.646, 5.955], [4.185, 0.449, 6.416], [9.515, 9.741, 5.478], [1.67, 5.466, 10.132], [2.039, 4.202, 7.981], [7.746, 1.691, 8.278], [7.6, 3.618, 14.244], [6.371, 1.012, 7.821], [2.586, 1.428, 9.684], [0.568, 9.525, 6.038], [4.658, 8.623, 13.58], [5.288, 5.038, 9.885], [0.511, 8.287, 13.172], [9.56, 9.828, 8.452], [6.281, 9.967, 10.619], [1.297, 8.131, 5.541], [8.713, 6.317, 10.2], [4.387, 1.086, 9.818], [8.597, 4.931, 5.841], [7.416, 9.611, 13.964], [7.17, 2.064, 9.803], [1.706, 4.181, 11.177], [0.085, 3.268, 6.453], [10.313, 7.376, 11.965], [5.664, 6.167, 10.952], [8.351, 9.051, 7.697], [9.152, 0.88, 8.282], [5.559, 10.349, 7.074], [6.05, 1.734, 12.109], [0.659, 7.249, 14.396], [2.138, 6.81, 7.717], [1.927, 0.209, 10.497], [9.688, 8.975, 9.843], [6.627, 1.602, 15.691], [3.876, 3.01, 14.233], [9.245, 4.48, 8.425], [2.243, 1.184, 8.107], [7.773, 6.522, 7.792], [8.851, 10.099, 14.555], [2.78, 9.832, 11.593], [9.147, 3.828, 6.916], [1.614, 5.299, 5.658], [3.517, 4.513, 13.679], [8.038, 7.598, 5.455], [1.598, 0.23, 5.705], [6.657, 4.666, 9.052], [1.607, 3.85, 6.463], [4.051, 5.562, 8.975], [10.165, 6.702, 6.821], [6.602, 9.758, 5.934], [5.688, 2.116, 10.601], [1.216, 6.734, 6.382], [2.935, 4.518, 12.181], [3.266, 5.615, 17.305], [4.945, 9.838, 9.826], [2.69, 1.112, 6.538], [4.559, 8.274, 15.16], [1.858, 8.877, 12.487], [9.202, 7.749, 10.817], [3.794, 8.983, 10.578], [7.982, 2.316, 15.156], [8.066, 5.465, 8.972], [4.956, 3.534, 10.444], [7.98, 8.389, 11.608], [8.619, 6.443, 6.419], [5.19, 9.317, 8.306], [2.451, 5.576, 8.729], [8.099, 9.102, 6.085], [5.52, 3.425, 22.494], [4.05, 6.926, 23.881], [2.754, 1.679, 24.256], [4.944, 9.641, 15.97], [5.196, 8.675, 24.307], [6.779, 5.14, 20.745], [6.808, 3.703, 18.489], [8.049, 3.427, 22.304], [0.819, 8.606, 16.889], [6.636, 5.175, 22.785], [1.386, 1.678, 22.781], [1.588, 3.497, 18.567], [8.908, 5.359, 19.329], [1.389, 8.635, 20.662], [1.387, 8.677, 22.779], [9.18, 4.538, 17.45], [-0.052, 1.675, 24.308], [0.591, 1.698, 18.764], [7.022, -0.02, 18.343], [2.755, 8.68, 24.254], [2.753, 5.182, 24.255], [4.05, -0.075, 23.884], [7.952, 3.567, 20.142], [1.813, -0.172, 18.667], [2.788, 3.665, 20.132], [3.895, 8.487, 19.854], [3.964, 1.558, 16.546], [1.76, 1.749, 20.545], [2.711, 6.906, 20.163], [2.8, 6.927, 22.297], [1.22, 1.638, 16.856], [5.195, 5.175, 24.307], [6.367, 6.762, 18.567], [8.004, 5.178, 24.26], [7.159, 1.681, 20.556], [3.115, -0.271, 20.225], [0.27, 3.428, 22.495], [9.575, 1.043, 11.071], [0.271, 6.928, 22.494], [-0.052, 8.677, 24.307], [9.301, 6.927, 23.887], [9.86, 0.111, 19.465], [8.903, 8.198, 19.005], [5.169, 5.143, 18.228], [10.025, 9.542, 13.532], [1.684, 6.724, 16.474], [4.049, 3.425, 23.885], [8.05, -0.073, 22.302], [9.071, 9.782, 16.075], [8.006, 1.679, 24.262], [8.051, 6.926, 22.302], [6.444, 5.151, 14.997], [1.603, 5.167, 20.732], [6.637, 1.677, 22.787], [4.044, 5.405, 19.954], [1.436, 7.002, 18.602], [9.447, 2.857, 18.972], [2.8, -0.072, 22.298], [5.522, -0.073, 22.495], [9.302, -0.074, 23.885], [0.271, -0.073, 22.491], [1.385, 5.179, 22.781], [0.343, 8.76, 18.843], [5.196, 1.676, 24.311], [6.638, 8.677, 22.784], [7.956, -0.156, 20.067], [5.524, 6.926, 22.494], [9.3, 3.426, 23.888], [8.005, 8.68, 24.26], [7.675, 6.863, 20.06], [2.797, 3.427, 22.3], [-0.053, 5.177, 24.309], [2.374, -0.254, 16.421], [7.944, 5.642, 16.361], [2.675, 0.313, 14.571], [3.07, 7.947, 15.666], [4.72, 0.946, 14.134], [8.829, 1.239, 14.23], [0.258, 5.24, 16.477], [5.663, 7.134, 15.526], [2.821, 3.441, 16.561], [4.483, 0.852, 19.496], [9.9, 5.143, 13.838], [4.883, 5.4, 13.674], [4.159, 3.32, 18.591], [5.298, 4.262, 16.375], [0.358, 4.086, 11.998], [7.608, 6.25, 13.582], [6.236, 7.481, 12.562], [2.372, 4.959, 14.784], [7.269, 8.499, 16.878], [8.956, 2.912, 16.294], [6.953, 8.707, 20.704], [8.072, 0.361, 11.794], [5.702, 1.707, 17.905]]}, "run_times": ["melt and quench of 2 cells with the learned potential PET-MAD, 64 runs (167 atoms): 2,176 to 5,663 s each on 4 vCPUs (AMD EPYC, Intel Xeon).", "r²SCAN relaxation, 126 runs (167 atoms): 623 to 8,731 s each on 16 vCPUs (AMD EPYC, Intel Xeon).", "HSE06 single point, 4 runs (167 atoms): 1,169 to 1,828 s each on 16 vCPUs (AMD EPYC, Intel Xeon).", "r²SCAN relaxation, with no result as it passed its time limit: 21,604 s on 16 vCPUs (Intel Xeon)."]}